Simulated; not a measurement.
{"formula": "Ru2Sb3As", "space_group": "Pm", "property": "band gap under pressure", "method": {"name": "r²SCAN, from cells of slightly less and more volume with the shape and atoms relaxed, at 0 K", "program": "dft", "known_error": "In our tests of r²SCAN on nine mostly stiff crystals without moments, the gap's dE/d ln V was on average 1.0 eV from the measured one and its dE/dP 7 meV per GPa, though a soft crystal's error per GPa can be many times that."}, "notes": ["The slopes leave out spin–orbit coupling, which can change them."], "caution": "Some of these results are doubtful; see the notes after them.", "values": {"gap_slope_with_pressure_meV_per_GPa": -1.9, "gap_slope_with_log_volume_eV": 0.25, "least_direct_gap_slope_with_log_volume_eV": -0.82, "hydrostatic_bulk_modulus_GPa": 130}, "structure": {"cell": {"a": 5.848, "b": 3.167, "c": 6.598, "beta": 91.24}, "sites": [["Ru", "1a", 0, 0, 0], ["Ru", "1b", 0.4784, 0.5, 0.4829], ["Sb", "1a", 0.1669, 0, 0.6357], ["Sb", "1a", 0.8023, 0, 0.3508], ["Sb", "1b", 0.6572, 0.5, 0.8593], ["As", "1b", 0.2995, 0.5, 0.1331]], "relaxed_in": "r²SCAN", "starting_structure": "a calculated one from the Open Quantum Materials Database"}, "ground_state": {"method": "r²SCAN", "program": "dft", "energy_above_hull_meV_per_atom": 37, "band_gap_eV": 0.1, "band_gap_with_spin_orbit_eV": 0.1, "magnetic_order": "none"}, "notes_on_the_results": {"notes": ["With 1% less and more volume (steps of 0.01 in ln V), and the shape and atoms relaxed, the pressure changes by +1.34 and −1.27 GPa, which is a bulk modulus of 130 GPa. Each 1% of volume changes a by 0.25%, b by 0.46% and c by 0.29%, and the angles too.", "The r²SCAN gap changes by −3 meV when squeezed and by +2 meV when stretched, so dE/d ln V is 0.25 eV and dE/dP is −1.9 meV per GPa.", "The least direct gap changes by +8 meV when squeezed and by −9 meV when stretched, so its dE/d ln V is −0.82 eV and its dE/dP is 6.3 meV per GPa.", "A slope of under 1 eV in the volume is within the method's error, so even its sign is unsure.", "The remaining notes are on the crystal's structure and ground state.", "In r²SCAN, a gap as narrow as this crystal's is often half the real one, or less."]}, "run_times": {"this_property": ["r²SCAN relaxation in a fixed cell, 7 runs (6 atoms, 320 k-points): from 8 s (1 step) to 23 s (5 steps) on 16 vCPUs, summing to 1.7 min.", "r²SCAN single point with band energies, 3 runs (6 atoms, 192 k-points): from 7 s (bands at 268 k-points) to 11 s (bands at 280 k-points) on 16 vCPUs (AMD EPYC), summing to 28 s.", "Together these used 35 vCPU-minutes."]}}